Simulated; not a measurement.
{"formula": "Ge3SeS2", "space_group": "P2_1/m", "property": "point defect", "of": {"defect": "S on Ge's site", "site": ["Ge", "2e", 0.3393, 0.25, 0.8312]}, "method": {"name": "HSE06 supercell at one k-point, with the atoms held where r²SCAN+rVV10 left them after a search in PBEsol, and corrected for its size", "program": "VASP 6.6.1, with our DFT code for the band gap and the permittivities, and pydefect 0.10.1 for the correction"}, "notes": ["Charges from +2 to −2 were calculated, in a supercell of 72 atoms whose images lie 11.6 Å apart. There, at one mean-value k-point, away from Γ, VASP relaxed 20 defect structures with PBEsol, and then, with r²SCAN+rVV10, the best at each charge that the defect held. A relaxation stops, often at its first step in the second functional, once it is predicted to gain under 4 meV more in the first or 8 meV in the second, and that gain is counted. One that runs out of steps may have up to 50 meV left. The size correction (after Kumagai and Oba) uses a static permittivity of 18 to 32 by axis. Of three sites it is on the one that is lowest at a charge of +2, by 0.10 and 0.31 eV in PBEsol. Its other charges were started only there, and on another site its levels may differ.", "Only the nearest neighbours are listed, so longer bonds may be left out."], "caution": "Some of these results are doubtful; see the notes after them.", "structure": {"cell": {"a": 5.785, "b": 3.664, "c": 12.435, "beta": 98.87}, "sites": [["Ge", "2e", 0.1215, 0.25, 0.1519], ["Ge", "2e", 0.255, 0.25, 0.4931], ["Ge", "2e", 0.3393, 0.25, 0.8312], ["Se", "2e", 0.5227, 0.25, 0.2841], ["S", "2e", 0.7333, 0.25, 0.9491], ["S", "2e", 0.9478, 0.25, 0.6117]], "relaxed_in": "r²SCAN+rVV10", "starting_structure": "a calculated one from the Alexandria database"}, "values": {"host_band_gap_eV": 0.9, "stable_charges": [0, -2], "further_charges_may_be_stable": true, "transition_levels": [{"charges": "0/-2", "above_valence_band_eV": 0.23, "below_conduction_band_eV": 0.67}]}, "ground_state": {"method": "r²SCAN+rVV10", "program": "our DFT code", "energy_above_hull_meV_per_atom": 64, "magnetic_order": "none"}, "notes_on_the_results": {"notes": ["VASP then ran HSE06 on two of the defect's structures and on the perfect cell, with the atoms held. Those are the states that were stable in r²SCAN or might become so, and the hybrid hasn't tested any other charge. The valence-band top is the perfect cell's highest level, moved by r²SCAN's step from its k-point to the true top, and the gap of 0.9 eV is HSE06's by our DFT code.", "As the Fermi level rises through the gap, the defect's charge goes from 0 to −2. (0/−2) lies 0.23 eV above the valence-band top and 0.67 eV below the conduction-band bottom. It takes more than one electron at once (negative U), and there the charge −1 lies 0.16 eV higher by a hydrogen-like estimate. No positive state was found to be stable in the gap.", "Counting from the valence-band top, the study from r²SCAN+rVV10's energies, in the same gap, has (0/−2) at 0.14 eV.", "At a charge of 0, it has 2 Se at 2.24 Å, where Ge had 1 S at 2.51 Å and 2 Se at 2.53 Å (of which 1 S is now 3.19 Å away), and lies 0.4 Å off the site. At a charge of −2, it has 1 Se at 2.23 Å and 1 Ge at 2.37 Å, where Ge had 1 S at 2.51 Å and 2 Se at 2.53 Å (of which 1 Se is now 3.19 Å away and 1 S is now 3.28 Å away), and lies 0.7 Å off the site.", "The study in r²SCAN has this doubt. By a count of its electrons it could be a donor, but no run at a positive charge gave a state that is counted. r²SCAN's valence band lies above HSE06's, and may cover a donor level. So any level near that band may be wrong, and a positive charge may be stable.", "The remaining notes are on the crystal's structure and ground state.", "At its size, the gap in r²SCAN+rVV10 is typically 20 to 40% too narrow, by our tests, and can be under half the real one."], "on_the_method": {"known_error": "This sort of defect wasn't checked systematically, but donors' levels deeper than 0.1 eV were 0.3 eV from measured ones on average, and anion vacancies' 0.5 eV."}}, "run_times": {"this_property": ["Our DFT code, r²SCAN single point, 2 runs (12 atoms): 9 s (40 k-points) and 20 s (144 k-points) on 4 vCPUs (AMD EPYC).", "Our DFT code, r²SCAN single point with band energies (12 atoms, 100 k-points, bands at 148 k-points): 15 s on 16 vCPUs (AMD EPYC).", "Our DFT code, r²SCAN single point with band energies, 2 runs (12 atoms, 100 k-points): 17 s (bands at 22 k-points) and 17 s (bands at 30 k-points) on 4 vCPUs (AMD EPYC).", "Our DFT code, HSE06 single point with band energies (12 atoms, 70 k-points, bands at 6 k-points): 3.4 min on 16 vCPUs (AMD EPYC).", "Our DFT code, r²SCAN single point with band energies (12 atoms, 70 k-points, bands at 4 k-points): 19 s on 4 vCPUs (AMD EPYC).", "Our DFT code, r²SCAN DFPT Γ-point phonons, permittivity and Born charges with their ground state (12 atoms, 100 k-points, further k-points of its own for the field's response): 1.7 min on 16 vCPUs (AMD EPYC).", "pydefect, finite-size charge corrections, 17 runs: 2 to 3 s each on 4 vCPUs, summing to 40 s.", "Its runs, timed or not, include those on the perfect crystal, and the semilocal search for the defect's structures."]}}